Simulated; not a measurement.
{"material": "amorphous SiO₂/largely crystalline HfO₂ with an oxide layer of 75% Tm and 25% C", "family": "dipole layers between amorphous silica and largely crystalline hafnia", "design": {"dopant": "Tm", "codopant": "C", "share": 25}, "added_cations_1e14_per_cm2": {"C": 1.81, "Tm": 5.44}, "method": "Learned potentials made this structure. NEP89 quenched the two films, and PET-MAD relaxed them, and then, with every mass set to 25 u, melted the middle of the stack at 5000 K, held it at 3200 K for 4.5 ps, cooled it to 1400 K in 9 ps and then to 100 K, and relaxed it. r²SCAN in our DFT code at 500 eV (PAW, Γ point, dipole correction) then relaxed it for up to 12 steps, towards 0.12 eV/Å. Atoms tagged 0 stayed where the potentials put them, and those tagged 2 moved as one body. The undoped stacks' and crystalline oxides' values were calculated beforehand in our DFT code, with the same PAW files. A threshold shift is the vacuum step of a blank, which is the same stack with a layer of HfO₂, less this stack's. The learned potential is poor for open 4f shells, so it melted Lu in place of Tm, and only the DFT relaxation tells the two apart. There Tm is trivalent, with its 4f electrons held in the core, so their levels are left out of the gap. In trials with C alone, no chain of bonds joined the silica to the hafnia in 12 of 16 cells. The shift of such a cell is that of two separate faces with the oxide between them, and not of a bonded gate stack. About half of the carbon was free CO₂.", "check_against_measurements": "This method missed its check: for six elements, differences between mean shifts were 0.32 V off, where 0.25 was allowed and predicting no change gives 0.44. That supports a large change's direction, and not its size. The other quantities are unchecked. No measured shift was compared for C. No measured shift was compared for Tm.", "limits": "There is no silicon channel, gate metal or fixed charge, and the layer was put at the interface by hand. The potentials have no explicit long-range electrostatics. PET-MAD's energies favour large dipoles more than r²SCAN's do, so it probably exaggerates differences between layers. The slab's free faces can set its gap. The melt's height is fixed by an assumed volume for each oxide, which the added thickness mostly repeats.", "note": "This is one small glass. Its step scatters from glass to glass by 0.6 to 1.2 V, depending on the layer, so only the mean of many is a prediction. A state's shares are as our DFT code divides it among the atoms, and another division would give other shares.", "caution": "Some of these results are doubtful; see the notes after them.", "zero_of_the_shifts": "The blank only adds HfO₂ to HfO₂, which should shift nothing, yet its vacuum step lies 0.26 ± 0.05 V from that of the stack with no layer, for an unknown cause. So the zero of these shifts is unsure by about that much, and those from the blank were mostly more negative than the measured ones.", "threshold_shift_of_all_cells_V": {"mean": -0.318, "standard_error": 0.092, "cells": 124, "mean_from_the_stack_with_no_layer": -0.047}, "r2SCAN": {"vacuum_step_hafnia_less_silica_eV": -1.725, "slab_gap_eV": 3.417, "highest_filled_state_shares": {"Si": 0.01, "O": 0.94, "Hf": 0.04, "Tm": 0.01, "C": 0.0}, "lowest_empty_state_shares": {"Si": 0.0, "O": 0.39, "Hf": 0.61, "Tm": 0.0, "C": 0.0}, "threshold_shift_V": 1.104, "largest_force_left_eV_per_angstrom": 0.072, "dopants": {"C": {"effective_coordination_number": 2.46, "oxygen_bond_angstrom": 1.216, "share_of_its_oxygens_on_Si": 0.2, "share_of_its_oxygens_on_Hf": 0.2}, "Tm": {"effective_coordination_number": 5.48, "oxygen_bond_angstrom": 2.223, "share_of_its_oxygens_on_Si": 0.5, "share_of_its_oxygens_on_Hf": 0.58}}, "Si_O_Si_bridges": 40, "oxygens_on_one_Si": 16, "O_O_bonds": 0}, "structure_from_the_learned_potentials": {"cell_angstrom": [10.5, 10.5, 30.0], "elements": "Si O O Si Si O O O O Si O O O Si O Si O Si O O O O Si O Si Si Si Si O O Si O O O Si Si Si Si O O O O Si O O O Si O O O O O O O O Si O O O O O O O O O Si O Si O Si O Si O O O Hf O O Hf O Hf Hf Hf O O Hf Hf O Hf O O O Hf O Hf O O O O O Hf Hf O O Hf O Hf O O O O O O Hf Hf O O Hf O O O O O Hf O Hf O O O Hf O Hf O O O Hf Hf O O Hf O O O O O O Tm O O Tm O O O Tm O Tm O C Tm C O O Tm O O", "tags": "011110101110101011011100011100110011010010000101001111111101111000100001212211212121211222211211112122212211112111122122121122222212211212112121111111111111111111111", "positions_angstrom": [[6.169, 8.598, 8.751], [9.93, 8.016, 13.371], [9.962, 3.31, 9.563], [9.665, 1.868, 12.223], [5.183, 4.416, 16.268], [3.147, 6.063, 6.992], [0.746, 1.641, 12.643], [7.966, 6.501, 6.248], [5.504, 8.09, 10.149], [4.503, 1.33, 12.002], [7.834, 4.646, 10.427], [3.481, 0.656, 8.411], [5.651, 0.972, 13.011], [1.668, 5.991, 7.682], [3.204, 0.401, 12.492], [1.436, 3.488, 6.382], [2.901, 5.076, 13.985], [0.272, 8.282, 11.973], [7.749, 8.847, 8.942], [10.013, 8.436, 10.529], [5.007, 1.062, 10.457], [0.97, 9.682, 12.212], [9.06, 3.06, 6.728], [9.16, 4.525, 7.372], [2.323, 1.757, 8.599], [9.403, 4.299, 10.679], [6.416, 4.535, 11.257], [1.506, 6.05, 10.644], [2.502, 4.258, 5.369], [5.231, 5.897, 5.592], [8.756, 7.819, 9.72], [6.702, 3.607, 12.514], [0.892, 1.212, 9.12], [1.892, 6.64, 9.161], [6.306, 7.477, 11.417], [2.615, 0.11, 15.964], [6.396, 6.218, 6.735], [1.447, 6.385, 17.618], [6.425, 4.864, 7.673], [9.197, 1.808, 7.762], [3.769, 3.856, 16.774], [5.918, 7.503, 7.591], [6.14, 3.351, 7.096], [2.119, 2.193, 7.046], [5.834, 2.175, 8.165], [2.922, 2.933, 9.52], [3.899, 4.96, 6.019], [5.9, 5.972, 11.824], [10.445, 3.09, 5.788], [4.702, 3.563, 6.346], [0.923, 7.574, 18.601], [3.795, 2.814, 12.031], [10.458, 5.523, 10.697], [1.555, 10.485, 14.631], [5.156, 4.126, 10.294], [3.631, 3.741, 10.719], [6.32, 8.3, 12.772], [9.316, 1.175, 10.722], [7.493, 2.953, 6.213], [2.641, 4.978, 11.05], [7.88, 7.268, 10.981], [1.474, 7.205, 11.769], [0.758, 4.909, 17.774], [9.209, 6.753, 8.579], [0.376, 6.528, 6.761], [5.028, 0.92, 8.83], [8.974, 8.946, 21.093], [9.854, 1.72, 9.244], [5.696, 10.062, 8.33], [9.309, 6.097, 7.131], [1.32, 4.409, 7.742], [1.678, 0.362, 12.993], [7.374, 10.154, 22.813], [5.271, 6.018, 16.125], [2.121, 2.418, 24.578], [5.625, 3.79, 23.103], [5.996, 4.143, 17.839], [5.657, 8.958, 17.011], [3.876, 6.374, 24.206], [3.063, 6.307, 17.662], [2.124, 3.788, 23.106], [2.25, 9.985, 18.919], [9.124, 9.04, 23.106], [8.634, 1.051, 19.712], [5.627, 5.228, 24.629], [5.721, 9.918, 18.985], [0.121, 8.031, 20.421], [7.373, 7.628, 22.622], [0.376, 6.375, 24.206], [0.372, 7.627, 22.621], [9.124, 7.67, 24.579], [3.922, 8.645, 18.853], [8.943, 1.49, 17.563], [5.626, 10.478, 24.629], [7.759, 9.113, 16.834], [4.054, 0.485, 15.502], [9.536, 10.211, 16.695], [7.886, 5.289, 17.602], [2.121, 7.668, 24.581], [5.663, 8.899, 20.926], [2.124, 9.039, 23.107], [7.376, 6.375, 24.205], [3.869, 7.627, 22.622], [2.178, 8.749, 20.903], [0.374, 1.126, 24.204], [0.374, 10.153, 22.815], [0.005, 1.481, 20.431], [2.09, 1.065, 20.5], [8.878, 2.948, 16.149], [3.123, 3.253, 19.476], [0.37, 2.377, 22.619], [5.536, 3.494, 20.853], [9.203, 6.592, 20.195], [7.717, 3.296, 14.186], [7.473, 7.467, 20.474], [9.124, 10.478, 24.629], [3.868, 2.377, 22.62], [7.388, 2.412, 20.541], [0.376, 4.904, 22.816], [2.125, 10.477, 24.63], [0.324, 10.004, 19.572], [5.622, 2.42, 24.575], [0.124, 2.244, 18.63], [3.935, 7.576, 20.574], [2.127, 5.227, 24.631], [3.875, 1.126, 24.204], [9.122, 2.42, 24.575], [3.875, 4.903, 22.816], [5.622, 7.669, 24.577], [9.125, 3.791, 23.103], [5.695, 6.426, 20.061], [7.375, 1.126, 24.202], [3.874, 10.153, 22.816], [9.198, 3.158, 21.078], [1.207, 3.926, 15.073], [5.624, 9.041, 23.105], [4.026, 1.847, 20.5], [7.37, 2.379, 22.619], [7.148, 0.487, 17.634], [4.174, 7.71, 16.539], [9.126, 5.228, 24.629], [8.429, 5.192, 14.409], [7.375, 4.906, 22.813], [2.958, 5.95, 20.378], [9.542, 3.514, 12.098], [1.946, 1.003, 17.164], [0.244, 8.672, 15.55], [7.302, 9.193, 14.928], [8.678, 1.604, 13.452], [4.345, 4.941, 19.223], [6.066, 3.538, 15.281], [3.98, 8.248, 14.749], [7.386, 8.571, 18.832], [7.968, 7.375, 13.994], [7.837, 3.35, 18.692], [9.581, 5.265, 16.239], [4.003, 0.609, 18.874], [7.289, 4.295, 18.028], [1.98, 3.087, 17.696], [2.067, 4.51, 14.526], [2.308, 9.153, 16.752], [8.9, 7.5, 16.049], [5.37, 9.799, 14.244], [5.94, 0.981, 20.36], [0.91, 6.73, 16.087]]}, "structure_after_r2SCAN": {"cell_angstrom": [10.5, 10.5, 30.0], "elements": "Si O O Si Si O O O O Si O O O Si O Si O Si O O O O Si O Si Si Si Si O O Si O O O Si Si Si Si O O O O Si O O O Si O O O O O O O O Si O O O O O O O O O Si O Si O Si O Si O O O Hf O O Hf O Hf Hf Hf O O Hf Hf O Hf O O O Hf O Hf O O O O O Hf Hf O O Hf O Hf O O O O O O Hf Hf O O Hf O O O O O Hf O Hf O O O Hf O Hf O O O Hf Hf O O Hf O O O O O O Tm O O Tm O O O Tm O Tm O C Tm C O O Tm O O", "tags": "011110101110101011011100011100110011010010000101001111111101111000100001212211212121211222211211112122212211112111122122121122222212211212112121111111111111111111111", "positions_angstrom": [[6.169, 8.598, 8.751], [10.046, 8.125, 13.216], [10.003, 3.304, 9.568], [9.688, 1.832, 12.142], [5.166, 4.386, 15.925], [3.147, 6.063, 6.992], [0.793, 1.687, 12.473], [7.966, 6.501, 6.248], [5.476, 8.044, 10.105], [4.599, 1.389, 11.976], [7.881, 4.71, 10.325], [3.481, 0.656, 8.411], [5.726, 1.002, 12.993], [1.668, 5.991, 7.682], [3.275, 0.468, 12.37], [1.436, 3.488, 6.382], [2.879, 5.122, 13.829], [0.381, 8.349, 11.825], [7.749, 8.847, 8.942], [10.051, 8.427, 10.427], [5.077, 1.095, 10.437], [1.089, 9.762, 11.894], [9.06, 3.06, 6.728], [9.16, 4.525, 7.372], [2.323, 1.757, 8.599], [9.422, 4.308, 10.654], [6.442, 4.501, 11.103], [1.542, 6.044, 10.637], [2.502, 4.258, 5.369], [5.231, 5.897, 5.592], [8.752, 7.818, 9.71], [6.728, 3.471, 12.263], [0.892, 1.212, 9.12], [1.892, 6.64, 9.161], [6.252, 7.434, 11.376], [2.592, 0.108, 15.713], [6.396, 6.218, 6.735], [1.469, 6.348, 17.324], [6.425, 4.864, 7.673], [9.197, 1.808, 7.762], [3.745, 3.81, 16.386], [5.918, 7.503, 7.591], [6.14, 3.351, 7.096], [2.119, 2.193, 7.046], [5.834, 2.175, 8.165], [2.909, 2.929, 9.524], [3.899, 4.96, 6.019], [5.942, 5.907, 11.753], [10.445, 3.09, 5.788], [4.702, 3.563, 6.346], [0.975, 7.596, 18.259], [3.904, 2.878, 12.001], [10.495, 5.512, 10.738], [1.55, 10.466, 14.383], [5.162, 4.156, 10.143], [3.671, 3.76, 10.672], [6.194, 8.243, 12.722], [9.277, 1.145, 10.669], [7.493, 2.953, 6.213], [2.683, 4.987, 11.031], [7.886, 7.334, 11.027], [1.552, 7.237, 11.715], [0.731, 4.913, 17.537], [9.209, 6.753, 8.579], [0.376, 6.528, 6.761], [5.028, 0.92, 8.83], [8.921, 8.896, 20.722], [9.854, 1.72, 9.244], [5.696, 10.062, 8.33], [9.309, 6.097, 7.131], [1.32, 4.409, 7.742], [1.736, 0.404, 12.782], [7.332, 10.093, 22.441], [5.25, 5.989, 15.789], [2.079, 2.358, 24.206], [5.583, 3.729, 22.731], [5.952, 4.111, 17.501], [5.671, 8.981, 16.539], [3.834, 6.313, 23.834], [3.075, 6.223, 17.374], [2.082, 3.728, 22.734], [2.197, 9.883, 18.585], [9.082, 8.98, 22.734], [8.609, 0.999, 19.388], [5.585, 5.168, 24.257], [5.699, 9.892, 18.599], [0.079, 7.99, 20.066], [7.331, 7.568, 22.25], [0.334, 6.314, 23.834], [0.33, 7.566, 22.249], [9.082, 7.609, 24.207], [3.952, 8.543, 18.444], [8.937, 1.481, 17.25], [5.584, 10.418, 24.257], [7.814, 9.096, 16.52], [4.023, 0.546, 15.308], [9.568, 10.2, 16.441], [7.844, 5.253, 17.294], [2.079, 7.608, 24.209], [5.63, 8.853, 20.563], [2.082, 8.978, 22.735], [7.334, 6.314, 23.833], [3.827, 7.566, 22.25], [2.168, 8.696, 20.534], [0.332, 1.065, 23.832], [0.332, 10.092, 22.443], [-0.023, 1.446, 20.095], [2.043, 1.003, 20.202], [8.917, 2.974, 15.862], [3.086, 3.164, 19.092], [0.328, 2.316, 22.247], [5.489, 3.442, 20.491], [9.178, 6.573, 19.778], [7.791, 3.28, 13.94], [7.433, 7.418, 20.105], [9.082, 10.418, 24.257], [3.826, 2.316, 22.248], [7.347, 2.361, 20.174], [0.334, 4.844, 22.444], [2.083, 10.417, 24.258], [0.28, 9.955, 19.244], [5.58, 2.359, 24.203], [0.096, 2.227, 18.309], [3.923, 7.519, 20.201], [2.085, 5.166, 24.259], [3.833, 1.065, 23.832], [9.08, 2.359, 24.203], [3.833, 4.843, 22.444], [5.58, 7.609, 24.205], [9.083, 3.73, 22.731], [5.679, 6.354, 19.746], [7.333, 1.066, 23.83], [3.832, 10.092, 22.444], [9.151, 3.132, 20.715], [1.23, 3.867, 14.889], [5.582, 8.98, 22.733], [3.959, 1.767, 20.136], [7.328, 2.318, 22.247], [7.147, 0.463, 17.31], [4.169, 7.662, 16.261], [9.084, 5.168, 24.257], [8.471, 5.201, 14.127], [7.333, 4.845, 22.441], [2.947, 5.885, 20.062], [9.479, 3.483, 12.067], [1.872, 0.971, 16.894], [0.293, 8.656, 15.322], [7.473, 9.242, 14.617], [8.732, 1.509, 13.367], [4.336, 4.846, 18.924], [6.117, 3.535, 14.986], [3.887, 8.272, 14.518], [7.287, 8.487, 18.455], [8.045, 7.39, 13.695], [7.788, 3.28, 18.324], [9.577, 5.276, 15.977], [3.935, 0.495, 18.551], [7.244, 4.251, 17.686], [1.924, 3.074, 17.318], [2.078, 4.501, 14.363], [2.291, 9.14, 16.481], [8.941, 7.467, 15.798], [5.411, 9.786, 14.181], [5.898, 0.938, 19.968], [0.956, 6.674, 15.788]]}, "notes_on_the_results": {"known_limit": "Where our DFT code holds a lanthanide's 4f shell in the core, it uses pslibrary's PAW files with an added f projector. That projector was set by agreement with VASP, so a repeat in VASP isn't wholly independent. "}, "run_times": ["melt and quench of 2 cells with the learned potential PET-MAD, 64 runs (165 atoms): 2,733 to 6,020 s each on 4 vCPUs (AMD EPYC).", "r²SCAN relaxation in our DFT code, 126 runs (165 atoms): 150 to 1,183 s each on 16 vCPUs (AMD EPYC, Intel Xeon).", "HSE06 single point in our DFT code, 4 runs (165 atoms): 540 to 1,807 s each on 16 vCPUs (AMD EPYC, Intel Xeon)."]}